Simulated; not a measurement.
{"material": "amorphous SiO₂/largely crystalline HfO₂ with an oxide layer of Eu", "family": "dipole layers between amorphous silica and largely crystalline hafnia", "design": {"dopant": "Eu", "codopant": null, "share": 50}, "added_cations_1e14_per_cm2": {"Eu": 7.26}, "method": "Learned potentials made this structure. NEP89 quenched the two films, and PET-MAD relaxed them, and then, with every mass set to 25 u, melted the middle of the stack at 5000 K, held it at 3200 K for 4.5 ps, cooled it to 1400 K in 9 ps and then to 100 K, and relaxed it. r²SCAN in VASP at 420 eV (PAW, Γ point, dipole correction) then relaxed it for up to 12 steps, towards 0.12 eV/Å. Atoms tagged 0 stayed where the potentials put them, and those tagged 2 moved as one body. A threshold shift is the vacuum step of a blank, which is the same stack with a layer of HfO₂, less this stack's. The learned potential is poor for open 4f shells, so it melted Y in place of Eu, and only the DFT relaxation tells the two apart. There Eu is trivalent, with its 4f electrons held in the core, so their levels are left out of the gap. Our DFT code has no PAW file of Eu, Gd or Yb with 4f in the core, so VASP calculated these cells. The undoped ones are our DFT code's.", "check_against_measurements": "This method missed its check: for six elements, differences between mean shifts were 0.32 V off, where 0.25 was allowed and predicting no change gives 0.44. That supports a large change's direction, and not its size. The other quantities are unchecked. No measured shift was compared for Eu.", "limits": "There is no silicon channel, gate metal or fixed charge, and the layer was put at the interface by hand. The potentials have no explicit long-range electrostatics. PET-MAD's energies favour large dipoles more than r²SCAN's do, so it probably exaggerates differences between layers. The slab's free faces can set its gap. The melt's height is fixed by an assumed volume for each oxide, which the added thickness mostly repeats.", "note": "This is one small glass. Its step scatters from glass to glass by 0.6 to 1.2 V, depending on the layer, so only the mean of many is a prediction. A state's shares are of its weight inside VASP's PAW spheres, and another division would give other shares.", "zero_of_the_shifts": "The blank only adds HfO₂ to HfO₂, which should shift nothing, yet its vacuum step lies 0.26 ± 0.05 V from that of the stack with no layer, for an unknown cause. So the zero of these shifts is unsure by about that much, and those from the blank were mostly more negative than the measured ones.", "threshold_shift_of_all_cells_V": {"mean": -0.406, "standard_error": 0.071, "cells": 128, "mean_from_the_stack_with_no_layer": -0.141}, "r2SCAN": {"vacuum_step_hafnia_less_silica_eV": 0.031, "slab_gap_eV": 3.824, "highest_filled_state_shares": {"O": 0.94, "Si": 0.0, "Hf": 0.06, "Eu": 0.0}, "lowest_empty_state_shares": {"O": 0.27, "Si": 0.07, "Hf": 0.29, "Eu": 0.37}, "threshold_shift_V": -1.057, "largest_force_left_eV_per_angstrom": 0.234, "dopants": {"Eu": {"effective_coordination_number": 5.67, "oxygen_bond_angstrom": 2.339, "share_of_its_oxygens_on_Si": 0.41, "share_of_its_oxygens_on_Hf": 0.56}}, "Si_O_Si_bridges": 44, "oxygens_on_one_Si": 8, "O_O_bonds": 0}, "structure_from_the_learned_potentials": {"cell_angstrom": [10.5, 10.5, 29.0], "elements": "O Si O Si O O O O O O Si O Si O O O O Si O Si O O O Si O O Si O O O O Si Si Si O O Si O Si O O O O O O O Si Si Si O Si O Si Si O Si O O O O Si O Si Si O O O O O O Si O O Hf O O O O O O O Hf O O Hf O O Hf Hf Hf Hf O O O O O Hf O O O O O Hf O Hf Hf Hf O Hf O Hf Hf O O O Hf O Hf Hf O O O O Hf O O O O O O Hf O O Hf O O Hf O O Hf Hf O O O O O Eu O O O Eu Eu O O Eu Eu O Eu Eu O O Eu O O", "tags": "10001100010110110101101110011001111100011100111000100111100001000000010011211212221112221112221121211221212112211211211221221222211222112112221111111111111111111111", "positions_angstrom": [[1.55, 3.244, 10.074], [8.499, 0.38, 6.317], [6.005, 5.307, 7.91], [9.253, 5.872, 6.852], [6.368, 2.879, 12.563], [6.83, 3.748, 9.986], [2.183, 1.842, 8.098], [8.112, 10.235, 7.76], [0.698, 2.908, 6.178], [6.352, 8.77, 8.812], [9.8, 2.844, 7.025], [9.623, 5.186, 10.111], [1.006, 1.961, 9.218], [5.594, 0.103, 7.291], [2.666, 2.738, 12.577], [8.565, 0.062, 11.276], [1.512, 9.627, 7.767], [6.219, 7.777, 10.057], [10.091, 1.973, 8.361], [9.032, 6.657, 9.717], [4.368, 4.294, 9.605], [7.318, 10.379, 5.305], [6.479, 0.662, 9.877], [4.363, 5.46, 10.745], [6.341, 8.858, 11.302], [7.854, 5.862, 6.02], [1.434, 7.113, 6.003], [1.157, 9.1, 11.898], [2.741, 8.574, 9.773], [1.994, 0.681, 5.738], [9.397, 4.352, 7.391], [10.49, 7.94, 11.999], [9.819, 1.153, 11.374], [1.929, 3.753, 11.568], [4.244, 7.159, 16.75], [3.358, 10.346, 11.972], [5.011, 2.874, 6.102], [5.503, 6.865, 5.802], [4.252, 7.87, 5.81], [7.471, 6.753, 10.188], [2.58, 9.116, 14.611], [0.577, 0.873, 10.362], [9.069, 6.907, 8.116], [4.816, 9.271, 5.094], [9.887, 7.783, 10.481], [3.574, 7.862, 12.288], [6.753, 4.062, 11.61], [2.5, 8.381, 8.158], [2.096, 2.129, 6.494], [8.59, 2.023, 6.295], [2.74, 8.964, 11.387], [5.71, 4.23, 5.521], [5.738, 3.947, 8.786], [9.566, 4.201, 11.396], [5.531, 5.161, 11.86], [6.907, 10.422, 11.274], [0.47, 4.131, 12.204], [1.685, 7.072, 7.623], [0.053, 6.23, 5.884], [9.991, 10.393, 6.011], [1.025, 9.971, 6.237], [2.905, 5.149, 11.487], [6.66, 10.376, 8.473], [6.28, 5.552, 6.308], [3.852, 8.416, 7.277], [5.303, 1.534, 5.22], [3.381, 3.003, 6.068], [5.571, 2.79, 7.647], [1.128, 8.597, 5.408], [10.28, 0.993, 12.907], [5.718, 0.02, 5.668], [2.946, 6.941, 5.317], [3.153, 4.809, 17.69], [0.003, 6.349, 16.332], [6.36, 9.188, 22.086], [8.187, 4.738, 12.177], [1.144, 4.91, 20.204], [6.358, 3.941, 22.087], [2.033, 1.573, 15.852], [8.11, 3.615, 23.898], [8.11, 8.866, 23.899], [4.608, 5.055, 22.381], [6.22, 7.852, 18.998], [1.036, 0.095, 20.254], [9.771, 1.169, 19.808], [9.859, 9.189, 22.083], [1.116, 1.173, 23.846], [8.108, 10.304, 22.373], [9.525, 9.351, 16.943], [2.898, 0.509, 19.648], [6.926, 2.785, 17.668], [9.862, 1.214, 21.892], [4.61, 1.173, 23.845], [2.856, 3.942, 22.088], [9.812, 0.046, 15.435], [5.11, 2.946, 16.193], [4.61, 10.303, 22.374], [4.633, 10.185, 20.195], [1.107, 3.613, 23.906], [0.421, 2.665, 19.001], [6.853, 8.668, 14.417], [6.359, 6.465, 21.896], [2.858, 7.719, 23.477], [10.11, 4.951, 17.682], [2.858, 2.466, 23.473], [3.992, 1.094, 16.478], [9.859, 2.468, 23.474], [5.866, 1.083, 18.065], [2.726, 8.479, 16.476], [1.105, 8.866, 23.9], [1.109, 5.054, 22.38], [9.826, 4.343, 19.483], [8.325, 2.517, 16.409], [2.862, 1.219, 21.886], [6.391, 6.009, 15.502], [2.913, 4.195, 19.466], [4.605, 3.613, 23.901], [6.31, 5.992, 19.691], [4.691, 5.151, 16.374], [9.862, 3.938, 22.087], [8.102, 1.176, 23.843], [8.375, 2.712, 19.224], [1.115, 6.426, 23.85], [1.108, 10.305, 22.372], [8.128, 10.422, 20.189], [2.864, 6.469, 21.893], [2.858, 9.193, 22.091], [9.859, 6.465, 21.896], [8.111, 6.425, 23.851], [4.576, 5.083, 20.227], [6.464, 9.961, 19.227], [6.357, 1.216, 21.887], [4.61, 8.863, 23.899], [6.36, 7.717, 23.478], [2.911, 10.222, 17.795], [1.844, 6.695, 15.653], [9.859, 7.721, 23.475], [9.76, 5.45, 14.815], [3.316, 2.297, 19.014], [6.357, 2.468, 23.471], [8.111, 5.055, 22.378], [4.609, 6.422, 23.855], [4.124, 1.045, 14.405], [8.118, 5.292, 20.182], [7.598, 9.549, 17.558], [0.686, 6.638, 12.545], [4.846, 9.54, 13.663], [3.86, 4.931, 14.56], [4.722, 9.691, 16.071], [6.504, 0.341, 12.756], [2.492, 6.482, 13.608], [6.298, 8.059, 16.48], [0.72, 8.285, 17.239], [6.226, 4.756, 18.037], [4.614, 3.047, 13.759], [10.464, 2.087, 16.705], [4.854, 6.872, 10.091], [8.075, 6.545, 14.164], [8.455, 10.155, 13.776], [10.056, 0.428, 18.017], [9.268, 8.306, 13.017], [1.93, 0.641, 13.671], [9.225, 2.642, 11.037], [8.842, 7.574, 16.104]]}, "structure_after_r2SCAN": {"cell_angstrom": [10.5, 10.5, 29.0], "elements": "O Si O Si O O O O O O Si O Si O O O O Si O Si O O O Si O O Si O O O O Si Si Si O O Si O Si O O O O O O O Si Si Si O Si O Si Si O Si O O O O Si O Si Si O O O O O O Si O O Hf O O O O O O O Hf O O Hf O O Hf Hf Hf Hf O O O O O Hf O O O O O Hf O Hf Hf Hf O Hf O Hf Hf O O O Hf O Hf Hf O O O O Hf O O O O O O Hf O O Hf O O Hf O O Hf Hf O O O O O Eu O O O Eu Eu O O Eu Eu O Eu Eu O O Eu O O", "tags": "10001100010110110101101110011001111100011100111000100111100001000000010011211212221112221112221121211221212112211211211221221222211222112112221111111111111111111111", "positions_angstrom": [[1.547, 3.229, 10.055], [8.499, 0.38, 6.317], [6.005, 5.307, 7.91], [9.253, 5.872, 6.852], [6.552, 2.864, 12.544], [6.863, 3.756, 9.953], [2.183, 1.842, 8.098], [8.112, 10.235, 7.76], [0.698, 2.908, 6.178], [6.364, 8.763, 8.802], [9.8, 2.844, 7.025], [9.71, 5.272, 10.112], [0.999, 1.941, 9.221], [5.594, 0.103, 7.291], [2.692, 2.619, 12.51], [8.462, 0.198, 11.289], [1.512, 9.627, 7.767], [6.23, 7.78, 10.059], [10.091, 1.973, 8.361], [9.045, 6.708, 9.715], [4.38, 4.292, 9.609], [7.318, 10.379, 5.305], [6.403, 0.673, 9.852], [4.383, 5.448, 10.771], [6.332, 8.872, 11.292], [7.854, 5.862, 6.02], [1.434, 7.113, 6.003], [1.135, 9.09, 11.909], [2.717, 8.528, 9.765], [1.994, 0.681, 5.738], [9.397, 4.352, 7.391], [10.387, 8.021, 11.941], [9.772, 1.224, 11.366], [1.985, 3.681, 11.549], [4.209, 6.97, 16.746], [3.362, 10.236, 11.957], [5.011, 2.874, 6.102], [5.503, 6.865, 5.802], [4.252, 7.87, 5.81], [7.484, 6.756, 10.195], [2.51, 8.882, 14.606], [0.527, 0.864, 10.361], [9.069, 6.907, 8.116], [4.816, 9.271, 5.094], [9.826, 7.928, 10.406], [3.46, 7.705, 12.256], [6.837, 4.067, 11.581], [2.5, 8.381, 8.158], [2.096, 2.129, 6.494], [8.59, 2.023, 6.295], [2.708, 8.878, 11.385], [5.71, 4.23, 5.521], [5.738, 3.947, 8.786], [9.66, 4.284, 11.398], [5.575, 5.114, 11.848], [6.813, 10.471, 11.278], [0.558, 4.137, 12.221], [1.685, 7.072, 7.623], [0.053, 6.23, 5.884], [9.991, 10.393, 6.011], [1.025, 9.971, 6.237], [2.926, 5.087, 11.475], [6.66, 10.376, 8.473], [6.28, 5.552, 6.308], [3.852, 8.416, 7.277], [5.303, 1.534, 5.22], [3.381, 3.003, 6.068], [5.571, 2.79, 7.647], [1.128, 8.597, 5.408], [10.222, 1.066, 12.895], [5.718, 0.02, 5.668], [2.946, 6.941, 5.317], [3.06, 4.6, 17.587], [-0.032, 6.235, 16.39], [6.229, 9.047, 21.929], [8.251, 4.802, 12.135], [1.033, 4.837, 20.059], [6.227, 3.8, 21.93], [1.985, 1.492, 15.86], [7.98, 3.474, 23.741], [7.979, 8.726, 23.742], [4.477, 4.915, 22.224], [6.171, 7.722, 18.934], [0.902, -0.066, 20.124], [9.674, 1.034, 19.687], [9.728, 9.048, 21.925], [0.986, 1.032, 23.688], [7.978, 10.163, 22.215], [9.542, 9.255, 16.89], [2.772, 0.363, 19.562], [6.822, 2.644, 17.493], [9.731, 1.074, 21.734], [4.48, 1.032, 23.688], [2.725, 3.802, 21.931], [9.936, -0.142, 15.345], [5.056, 2.811, 16.132], [4.479, 10.162, 22.216], [4.526, 10.06, 20.058], [0.976, 3.472, 23.748], [0.386, 2.554, 19.054], [6.865, 8.62, 14.396], [6.228, 6.325, 21.739], [2.728, 7.578, 23.32], [10.015, 4.664, 17.546], [2.728, 2.325, 23.316], [3.914, 0.95, 16.488], [9.728, 2.328, 23.316], [5.785, 0.954, 17.951], [2.706, 8.312, 16.487], [0.974, 8.725, 23.742], [0.978, 4.913, 22.223], [9.721, 4.208, 19.415], [8.165, 2.285, 16.186], [2.731, 1.078, 21.728], [6.332, 5.858, 15.364], [2.778, 4.015, 19.355], [4.474, 3.472, 23.744], [6.182, 5.84, 19.576], [4.61, 5.013, 16.285], [9.731, 3.797, 21.929], [7.971, 1.035, 23.686], [8.34, 2.581, 18.986], [0.984, 6.285, 23.692], [0.977, 10.164, 22.215], [8.023, 10.322, 20.07], [2.733, 6.328, 21.736], [2.727, 9.053, 21.934], [9.728, 6.324, 21.738], [7.98, 6.284, 23.694], [4.452, 4.912, 20.081], [6.378, 9.833, 19.123], [6.226, 1.075, 21.73], [4.479, 8.722, 23.742], [6.229, 7.576, 23.32], [2.802, 10.066, 17.73], [1.825, 6.524, 15.758], [9.728, 7.58, 23.318], [9.929, 5.477, 14.726], [3.207, 2.12, 18.862], [6.226, 2.327, 23.314], [7.98, 4.914, 22.221], [4.478, 6.282, 23.698], [4.056, 0.872, 14.448], [7.982, 5.12, 20.044], [7.605, 9.462, 17.51], [0.459, 6.63, 12.411], [4.783, 9.345, 13.653], [3.793, 4.774, 14.485], [4.628, 9.507, 16.099], [6.308, 0.364, 12.736], [2.252, 6.329, 13.625], [6.298, 7.887, 16.473], [0.671, 8.156, 17.236], [6.155, 4.633, 17.902], [4.672, 2.862, 13.701], [10.4, 2.165, 16.66], [4.876, 6.86, 10.108], [8.095, 6.507, 14.083], [8.357, 10.284, 13.821], [10.01, 0.385, 17.885], [9.194, 8.433, 12.954], [1.813, 0.484, 13.733], [9.287, 2.741, 10.997], [8.808, 7.437, 16.135]]}, "run_times": ["melt and quench of 2 cells with the learned potential PET-MAD, 64 runs (164 atoms): 2,331 to 5,099 s each on 4 vCPUs (AMD EPYC, Intel Xeon).", "r²SCAN relaxation in VASP, 128 runs (164 atoms): 930 to 4,250 s each on 16 vCPUs (AMD EPYC, Intel Xeon).", "HSE06 single point in VASP, 4 runs (164 atoms): 1,273 to 1,551 s each on 16 vCPUs (AMD EPYC)."]}